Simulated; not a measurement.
{"formula": "SrCaAg2", "space_group": "P4/mmm", "property": "plasma frequency and Fermi velocity", "method": {"name": "r²SCAN", "program": "The DFT code and BoltzTraP2 26.3.1", "known_error": "In our tests on 28 metals, its plasma frequencies missed the measured ones by 13% in the median and were mostly too high, most of all in the magnets Fe and FeSn, at 1.7 and 2.6 times the measured."}, "notes": ["BoltzTraP2 interpolated the bands from 184 irreducible k-points. The sums over the Fermi surface are at 300 K, without spin–orbit coupling. The plasma frequency is Drude's, unscreened. All electrons are taken to have one mean free path λ, which isn't calculated. Correlations that make electrons heavier are left out."], "values": {"plasma_frequency_eV": 5.71, "rms_fermi_velocity_1e5_m_per_s": 6.71, "resistivity_times_mean_free_path_1e-16_ohm_m2": 11.1, "lowest_plasma_frequency_eV": 5.29, "highest_plasma_frequency_eV": 5.91, "resistivity_times_mean_free_path_along_best_axis_1e-16_ohm_m2": 10.7, "resistivity_times_mean_free_path_along_worst_axis_1e-16_ohm_m2": 11.7}, "structure": {"cell": {"a": 5.373, "c": 3.785}, "sites": [["Sr", "1a", 0, 0, 0], ["Ca", "1c", 0.5, 0.5, 0], ["Ag", "2e", 0, 0.5, 0.5]], "relaxed_in": "r²SCAN", "starting_structure": "a calculated one from the Alexandria database"}, "ground_state": {"method": "r²SCAN", "program": "dft", "energy_above_hull_meV_per_atom": 62, "magnetic_order": "none"}, "notes_on_the_results": {"notes": ["The plasma frequency is 5.91 eV in the ab plane and 5.29 along c, with a root mean square of 5.71. On their own k-mesh, these sums have 0.76 states per eV and atom at the Fermi level.", "The resistivity times λ is 10.7 × 10⁻¹⁶ Ω m² in the ab plane and 11.7 along c, with a harmonic mean of 11.1.", "The remaining notes are on the crystal's structure and ground state.", "Another structure of this formula, one from Alexandria in space group Amm2, lies 49 meV per atom below the crystal."]}, "run_times": {"this_property": ["r²SCAN single point with band energies, 3 runs (4 atoms, 432 k-points): from 16 s (bands at 320 k-points) to 22 s (bands at 80 k-points) on 4 vCPUs (Intel Xeon), summing to 57 s.", "BoltzTraP2, band interpolation and Boltzmann transport, 2 runs (4 atoms, 3 bands): 6 s (80 irreducible k-points) and 6 s (184 irreducible k-points) on 4 vCPUs (AMD EPYC).", "Together these used 4.6 vCPU-minutes."]}}